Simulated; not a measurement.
{"material": "amorphous SiO₂/largely crystalline HfO₂ with an oxide layer of 50% Ga and 50% In", "family": "dipole layers between amorphous silica and largely crystalline hafnia", "design": {"dopant": "Ga", "codopant": "In", "share": 50}, "added_cations_1e14_per_cm2": {"Ga": 3.63, "In": 3.63}, "method": "Learned potentials made this structure. NEP89 quenched the two films, and PET-MAD relaxed them, and then, with every mass set to 25 u, melted the middle of the stack at 5000 K, held it at 3200 K for 4.5 ps, cooled it to 1400 K in 9 ps and then to 100 K, and relaxed it. r²SCAN at 500 eV (PAW, Γ point, dipole correction) then relaxed it for up to 12 steps, towards 0.12 eV/Å. Atoms tagged 0 stayed where the potentials put them, and those tagged 2 moved as one body. The undoped stacks' and crystalline oxides' values were calculated beforehand in the DFT code, with the same PAW files. A threshold shift is the vacuum step of a blank, which is the same stack with a layer of HfO₂, less this stack's.", "check_against_measurements": "This method missed its check: for six elements, differences between mean shifts were 0.32 V off, where 0.25 was allowed and predicting no change gives 0.44. That supports a large change's direction, and not its size. The other quantities are unchecked. No measured shift was compared for Ga. No measured shift was compared for In.", "limits": "There is no silicon channel, gate metal or fixed charge, and the layer was put at the interface by hand. The potentials have no explicit long-range electrostatics. PET-MAD's energies favour large dipoles more than r²SCAN's do, so it probably exaggerates differences between layers. The slab's free faces can set its gap. The melt's height is fixed by an assumed volume for each oxide, which the added thickness mostly repeats.", "note": "This is one small glass. Its step scatters from glass to glass by 0.6 to 1.2 V, depending on the layer, so only the mean of many is a prediction. A state's shares are as the DFT code divides it among the atoms, and another division would give other shares.", "zero_of_the_shifts": "The blank only adds HfO₂ to HfO₂, which should shift nothing, yet its vacuum step lies 0.26 ± 0.05 V from that of the stack with no layer, for an unknown cause. So the zero of these shifts is unsure by about that much, and those from the blank were mostly more negative than the measured ones. This layer's mean shift is negative from the blank and positive from the stack with no layer, so the calculation doesn't show which way it moves a threshold.", "threshold_shift_of_all_cells_V": {"mean": -0.091, "standard_error": 0.069, "cells": 128, "mean_from_the_stack_with_no_layer": 0.173}, "r2SCAN": {"vacuum_step_hafnia_less_silica_eV": -1.109, "slab_gap_eV": 3.339, "highest_filled_state_shares": {"Si": 0.02, "O": 0.96, "Hf": 0.0, "Ga": 0.01, "In": 0.01}, "lowest_empty_state_shares": {"Si": 0.03, "O": 0.52, "Hf": 0.09, "Ga": 0.07, "In": 0.28}, "threshold_shift_V": 0.488, "largest_force_left_eV_per_angstrom": 0.065, "dopants": {"Ga": {"effective_coordination_number": 3.87, "oxygen_bond_angstrom": 1.876, "share_of_its_oxygens_on_Si": 0.5, "share_of_its_oxygens_on_Hf": 0.36}, "In": {"effective_coordination_number": 4.9, "oxygen_bond_angstrom": 2.141, "share_of_its_oxygens_on_Si": 0.43, "share_of_its_oxygens_on_Hf": 0.61}}, "Si_O_Si_bridges": 40, "oxygens_on_one_Si": 16, "O_O_bonds": 0}, "structure_from_the_learned_potentials": {"cell_angstrom": [10.5, 10.5, 29.0], "elements": "Si O O Si Si O O O O Si O O O Si O Si O Si O O O O Si O Si Si Si Si O O Si O O O Si Si Si Si O O O O Si O O O Si O O O O O O O O Si O O O O O O O O O Si O Si O Si O Si O O O Hf O O Hf O Hf Hf Hf O O Hf Hf O Hf O O O Hf O Hf O O O O O Hf Hf O O Hf O Hf O O O O O O Hf Hf O O Hf O O O O O Hf O Hf O O O Hf O Hf O O O Hf Hf O O Hf O O O O O O O Ga In O O O O Ga In Ga In O O O O O Ga In", "tags": "01111010111010101101110001110011001101001000010100111111110111100010000121221121212121122221121111212221221111211112212212112222221221121211212111111111111111111111", "positions_angstrom": [[6.169, 8.598, 8.6], [9.449, 2.637, 14.118], [10.081, 3.192, 9.797], [7.359, 1.143, 10.948], [2.818, 8.236, 11.811], [3.147, 6.063, 6.841], [9.739, 4.584, 12.055], [7.966, 6.501, 6.097], [5.398, 7.837, 9.824], [6.896, 9.662, 13.349], [1.283, 7.391, 11.577], [3.481, 0.656, 8.26], [5.255, 0.262, 16.343], [1.668, 5.991, 7.531], [6.692, 4.27, 13.795], [1.436, 3.488, 6.232], [2.593, 7.673, 15.635], [0.465, 2.139, 13.68], [7.749, 8.847, 8.791], [3.947, 7.106, 11.838], [4.09, 3.475, 11.885], [2.59, 8.854, 10.29], [9.06, 3.06, 6.577], [9.16, 4.525, 7.222], [2.323, 1.757, 8.448], [0.284, 3.657, 11.181], [4.954, 6.521, 10.692], [1.339, 7.869, 9.933], [2.502, 4.258, 5.218], [5.231, 5.897, 5.441], [8.934, 7.959, 9.438], [2.89, 9.239, 13.004], [0.892, 1.212, 8.97], [1.892, 6.64, 9.01], [7.403, 7.034, 12.072], [2.021, 4.599, 14.778], [6.396, 6.218, 6.584], [5.589, 1.094, 14.988], [6.425, 4.864, 7.522], [9.197, 1.808, 7.611], [7.059, 1.726, 15.08], [5.918, 7.503, 7.44], [6.14, 3.351, 6.945], [2.119, 2.193, 6.896], [5.834, 2.175, 8.014], [3.033, 2.861, 9.444], [3.899, 4.96, 5.868], [5.574, 10.447, 13.802], [10.445, 3.09, 5.637], [4.702, 3.563, 6.196], [4.518, 2.216, 14.567], [7.694, 9.202, 14.739], [0.572, 2.324, 12.067], [1.711, 4.443, 10.993], [6.336, 6.003, 11.391], [3.271, 3.998, 10.623], [4.143, 5.28, 10.008], [8.708, 0.932, 9.961], [7.493, 2.953, 6.062], [8.302, 6.466, 13.275], [8.552, 7.468, 10.941], [10.449, 8.592, 9.562], [0.747, 0.632, 14.07], [9.209, 6.753, 8.428], [0.376, 6.528, 6.61], [5.028, 0.92, 8.679], [5.864, 0.969, 10.199], [9.854, 1.72, 9.093], [5.696, 10.062, 8.179], [9.309, 6.097, 6.98], [1.32, 4.409, 7.591], [7.674, 8.034, 15.917], [7.323, 10.138, 21.964], [8.64, 4.43, 16.194], [2.069, 2.403, 23.729], [5.573, 3.774, 22.254], [2.074, 5.042, 16.35], [9.106, 7.328, 16.137], [3.825, 6.358, 23.357], [0.267, 3.562, 18.099], [2.073, 3.773, 22.256], [5.546, 9.823, 18.002], [9.072, 9.025, 22.257], [5.548, 3.176, 20.059], [5.575, 5.213, 23.78], [7.44, 2.186, 19.736], [0.364, 7.437, 19.54], [7.321, 7.613, 21.772], [0.325, 6.36, 23.357], [0.32, 7.612, 21.772], [9.072, 7.654, 23.73], [5.687, 8.659, 19.98], [1.825, 9.578, 14.653], [5.574, 10.463, 23.78], [2.02, 4.69, 18.398], [6.5, 6.931, 15.505], [9.118, 6.285, 19.815], [8.958, 3.621, 20.09], [2.07, 7.653, 23.732], [3.722, 3.429, 18.195], [2.072, 9.024, 22.258], [7.324, 6.359, 23.356], [3.817, 7.612, 21.773], [9.017, 8.776, 19.77], [0.323, 1.11, 23.354], [0.323, 10.137, 21.966], [2.323, 9.881, 18.228], [5.562, 6.082, 19.953], [4.186, 0.434, 18.961], [9.527, 0.852, 17.4], [0.319, 2.361, 21.77], [3.892, 5.94, 18.07], [1.559, 3.117, 14.41], [9.034, 4.798, 18.314], [7.306, 7.297, 19.592], [9.073, 10.463, 23.78], [3.816, 2.361, 21.771], [5.556, 4.614, 18.409], [0.324, 4.889, 21.967], [2.073, 10.462, 23.781], [2.039, 6.219, 19.771], [5.57, 2.404, 23.726], [2.295, 10.403, 16.369], [3.876, 7.3, 19.656], [2.076, 5.211, 23.782], [3.823, 1.11, 23.355], [9.07, 2.404, 23.726], [3.823, 4.888, 21.967], [5.57, 7.654, 23.728], [9.073, 3.775, 22.254], [6.985, 0.473, 18.798], [7.324, 1.111, 23.353], [3.822, 10.137, 21.967], [9.089, 0.977, 20.099], [2.052, 3.525, 20.156], [5.572, 9.025, 22.256], [3.579, 2.153, 19.69], [7.318, 2.364, 21.77], [5.481, 4.712, 16.355], [0.652, 7.043, 16.123], [9.074, 5.213, 23.78], [0.803, 8.483, 17.801], [7.324, 4.89, 21.964], [2.096, 8.746, 20.098], [7.464, 2.615, 11.595], [1.839, 1.035, 19.282], [3.545, 4.962, 14.26], [7.066, 5.104, 15.463], [10.291, 6.644, 12.936], [0.363, 8.246, 14.411], [7.614, 0.045, 12.165], [7.219, 8.596, 17.459], [3.912, 8.532, 18.027], [4.822, 3.667, 13.548], [8.633, 2.254, 16.181], [8.229, 3.536, 12.936], [0.186, 2.164, 19.625], [7.34, 3.31, 18.1], [0.263, 6.024, 17.932], [0.849, 5.672, 14.391], [7.245, 5.877, 18.151], [6.527, 8.284, 12.567], [8.775, 10.283, 18.682], [4.155, 6.336, 15.952]]}, "structure_after_r2SCAN": {"cell_angstrom": [10.5, 10.5, 29.0], "elements": "Si O O Si Si O O O O Si O O O Si O Si O Si O O O O Si O Si Si Si Si O O Si O O O Si Si Si Si O O O O Si O O O Si O O O O O O O O Si O O O O O O O O O Si O Si O Si O Si O O O Hf O O Hf O Hf Hf Hf O O Hf Hf O Hf O O O Hf O Hf O O O O O Hf Hf O O Hf O Hf O O O O O O Hf Hf O O Hf O O O O O Hf O Hf O O O Hf O Hf O O O Hf Hf O O Hf O O O O O O O Ga In O O O O Ga In Ga In O O O O O Ga In", "tags": "01111010111010101101110001110011001101001000010100111111110111100010000121221121212121122221121111212221221111211112212212112222221221121211212111111111111111111111", "positions_angstrom": [[6.169, 8.598, 8.6], [9.25, 2.735, 13.944], [10.043, 3.241, 9.665], [7.331, 1.201, 10.888], [2.77, 8.285, 11.748], [3.147, 6.063, 6.841], [9.623, 4.673, 11.863], [7.966, 6.501, 6.097], [5.334, 7.885, 9.795], [6.79, 9.724, 13.203], [1.255, 7.426, 11.496], [3.481, 0.656, 8.26], [5.018, 0.172, 16.066], [1.668, 5.991, 7.531], [6.488, 4.304, 13.633], [1.436, 3.488, 6.232], [2.29, 7.7, 15.406], [0.244, 2.173, 13.521], [7.749, 8.847, 8.791], [3.913, 7.165, 11.814], [4.014, 3.489, 11.789], [2.583, 8.888, 10.215], [9.06, 3.06, 6.577], [9.16, 4.525, 7.222], [2.323, 1.757, 8.448], [0.194, 3.727, 11.058], [4.878, 6.562, 10.636], [1.335, 7.903, 9.873], [2.502, 4.258, 5.218], [5.231, 5.897, 5.441], [8.948, 7.974, 9.415], [2.748, 9.325, 12.912], [0.892, 1.212, 8.97], [1.892, 6.64, 9.01], [7.323, 7.039, 11.987], [1.797, 4.602, 14.571], [6.396, 6.218, 6.584], [5.378, 1.072, 14.764], [6.425, 4.864, 7.522], [9.197, 1.808, 7.611], [6.85, 1.689, 14.871], [5.918, 7.503, 7.44], [6.14, 3.351, 6.945], [2.119, 2.193, 6.896], [5.834, 2.175, 8.014], [3.008, 2.899, 9.391], [3.899, 4.96, 5.868], [5.407, 10.461, 13.543], [10.445, 3.09, 5.637], [4.702, 3.563, 6.196], [4.3, 2.208, 14.42], [7.528, 9.264, 14.61], [0.416, 2.374, 11.922], [1.635, 4.486, 10.908], [6.283, 6.026, 11.263], [3.197, 4.045, 10.555], [4.057, 5.337, 9.953], [8.705, 0.942, 9.95], [7.493, 2.953, 6.062], [8.143, 6.388, 13.196], [8.583, 7.47, 10.934], [10.448, 8.633, 9.494], [0.433, 0.643, 13.87], [9.209, 6.753, 8.428], [0.376, 6.528, 6.61], [5.028, 0.92, 8.679], [5.827, 0.975, 10.187], [9.854, 1.72, 9.093], [5.696, 10.062, 8.179], [9.309, 6.097, 6.98], [1.32, 4.409, 7.591], [7.446, 8.072, 15.739], [7.004, 10.117, 21.684], [8.382, 4.475, 15.973], [1.75, 2.382, 23.45], [5.254, 3.753, 21.975], [1.807, 5.062, 16.132], [8.842, 7.31, 15.955], [3.506, 6.337, 23.077], [-0.048, 3.537, 17.812], [1.754, 3.752, 21.977], [5.244, 9.799, 17.764], [8.753, 9.004, 21.977], [5.24, 3.17, 19.78], [5.256, 5.192, 23.501], [7.127, 2.187, 19.46], [0.067, 7.432, 19.289], [7.002, 7.592, 21.493], [0.006, 6.338, 23.077], [0.001, 7.59, 21.493], [8.754, 7.633, 23.45], [5.367, 8.638, 19.714], [1.53, 9.606, 14.456], [5.256, 10.442, 23.5], [1.713, 4.674, 18.155], [6.245, 7.021, 15.287], [8.814, 6.282, 19.55], [8.638, 3.615, 19.808], [1.751, 7.632, 23.452], [3.418, 3.421, 17.923], [1.753, 9.002, 21.979], [7.006, 6.338, 23.076], [3.498, 7.59, 21.494], [8.719, 8.771, 19.545], [0.004, 1.089, 23.075], [0.004, 10.116, 21.687], [2.027, 9.872, 17.975], [5.257, 6.055, 19.688], [3.874, 0.432, 18.657], [9.204, 0.823, 17.164], [-0.0, 2.34, 21.491], [3.592, 5.932, 17.817], [1.373, 3.094, 14.264], [8.744, 4.809, 18.063], [7.006, 7.282, 19.342], [8.754, 10.442, 23.501], [3.497, 2.34, 21.491], [5.254, 4.604, 18.136], [0.006, 4.868, 21.688], [1.754, 10.441, 23.501], [1.74, 6.201, 19.528], [5.251, 2.383, 23.446], [2.007, 10.452, 16.141], [3.574, 7.279, 19.396], [1.757, 5.19, 23.502], [3.504, 1.089, 23.075], [8.751, 2.383, 23.446], [3.504, 4.867, 21.687], [5.252, 7.633, 23.449], [8.754, 3.754, 21.975], [6.65, 0.458, 18.582], [7.005, 1.09, 23.074], [3.503, 10.116, 21.687], [8.764, 0.971, 19.846], [1.734, 3.494, 19.874], [5.253, 9.004, 21.976], [3.278, 2.144, 19.412], [6.999, 2.342, 21.49], [5.211, 4.773, 16.082], [0.379, 7.015, 15.902], [8.755, 5.192, 23.501], [0.506, 8.475, 17.548], [7.005, 4.869, 21.685], [1.793, 8.729, 19.827], [7.41, 2.707, 11.431], [1.542, 1.014, 19.037], [3.31, 4.992, 14.063], [6.834, 5.205, 15.263], [10.132, 6.698, 12.723], [0.079, 8.252, 14.201], [7.59, 0.13, 12.114], [7.001, 8.624, 17.281], [3.618, 8.509, 17.755], [4.647, 3.694, 13.476], [8.396, 2.297, 15.97], [8.074, 3.689, 12.772], [-0.132, 2.123, 19.332], [7.023, 3.298, 17.808], [-0.017, 6.007, 17.705], [0.614, 5.648, 14.167], [6.942, 5.881, 17.888], [6.496, 8.342, 12.396], [8.434, 10.261, 18.44], [3.892, 6.42, 15.729]]}, "run_times": ["melt and quench of 2 cells with the learned potential PET-MAD, 64 runs (164 atoms): 2,065 to 4,685 s each on 4 vCPUs (AMD EPYC, Intel Xeon).", "r²SCAN relaxation, 128 runs (164 atoms): 97 to 764 s each on 16 vCPUs (AMD EPYC, Intel Xeon).", "HSE06 single point, 4 runs (164 atoms): 404 to 773 s each on 16 vCPUs (AMD EPYC, Intel Xeon)."]}